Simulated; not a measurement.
{"formula": "KVO2F2", "space_group": "P2_1/m", "property": "refractive index and optical absorption", "method": {"name": "r²SCAN by independent particles, moved to HSE06's gap, without excitons, local fields, phonons or spin–orbit coupling", "program": "dft", "known_error": "In our tests on 54 crystals with direct gaps over 1.2 eV, it missed the refractive index measured below the gap by 3% on average, while Abbe numbers were about a quarter too high, and absorption near the edge was often only half the measured."}, "notes": ["The onsets share the error of HSE06's gap. In our tests on 25 oxides of early transition metals to which it gave 2 to 4 eV, HSE06 missed the measured gap, mostly an edge of absorption, by 0.4 eV on average, and was usually too wide.", "Coordinates of k are in the reciprocal axes of the conventional cell.", "The remaining notes are on the crystal's structure and ground state.", "In our tests on thirteen oxides of pentavalent V, the gap in r²SCAN was from 13% narrower than the measured one to 30% wider, and more often wider."], "structure": {"cell": {"a": 6.717, "b": 3.549, "c": 7.78, "beta": 106.15}, "sites": [["K", "2e", 0.1102, 0.25, 0.2573], ["V", "2e", 0.3683, 0.25, 0.8183], ["O", "2e", 0.207, 0.25, 0.6238], ["O", "2e", 0.5895, 0.25, 0.1207], ["F", "2e", 0.1591, 0.25, 0.9365], ["F", "2e", 0.6107, 0.25, 0.7512]], "relaxed_in": "r²SCAN", "starting_structure": "a calculated one, made by putting other elements into a structure from the Materials Project or the Crystallography Open Database and relaxing it with the learned potential PET-OMat"}, "values": {"refractive_index_at_long_wavelengths": 1.85, "electronic_permittivity": 3.42, "refractive_index_at_589_nm": 1.92, "refractive_index_at_589_nm_by_polarisation": {"at 27° from a": 1.68, "at 43° from c": 1.92, "along b": 2.14}, "birefringence_at_long_wavelengths": 0.368, "birefringence_at_589_nm": 0.467, "abbe_number": 15, "onset_of_direct_absorption_at_1_per_μm_eV": 3.88, "onset_above_band_gap_eV": 0.35, "onset_of_direct_absorption_at_10_per_μm_eV": 3.88, "direct_absorption_at_589_nm_per_μm": 0, "efficiency_of_an_ideal_solar_cell_0.5_μm_thick_by_direct_absorption_percent": 0.1}, "ground_state": {"method": "r²SCAN", "program": "dft", "energy_above_hull_meV_per_atom": 21, "magnetic_order": "none"}, "notes_on_the_results": {"notes": ["Every transition is moved up by 1.13 eV, which makes the least direct gap 3.88 eV, as in HSE06. The band gap in HSE06 is 3.54 eV, and without phonons nothing is absorbed between the two.", "The transition across r²SCAN's least direct gap, at the zone-boundary point k = (0.5, 0, −0.5), is allowed: its Kane energy 2|p|²/m is 1.10 eV, as a mean over polarisations.", "Some polarisation reaches 1 per μm at 3.88 eV, and at 4.21 eV all of them do, a spread of 0.32 eV. The first polarisation lies along b and the last at 18° from a, 90° apart.", "Up to 11 eV, the mean ε₂, smoothed by 0.1 eV, has 5 peaks, of which the lowest in energy and the most prominent are 3.6 at 4.2 eV, 3.7 at 4.8 eV, 4.2 at 8.0 eV and 3.4 at 9.6 eV.", "The remaining notes are on the crystal's structure and ground state.", "The crystal lies 21 meV per atom above another structure of this formula, one from our own calculations in space group P2_1."]}, "run_times": {"this_property": ["HSE06 single point with band energies (12 atoms, 48 k-points, bands at 7 k-points): 18 s on 16 vCPUs (Intel Xeon).", "r²SCAN single point with independent-particle optics (12 atoms, 96 k-points, 48-point k-mesh for the optics, 96 bands, k·p interpolation between the k-points): 32 s on 4 vCPUs (AMD EPYC).", "r²SCAN single point with independent-particle optics (12 atoms, 96 k-points, 1 k-point for the optics, 30 empty bands): 13 s on 4 vCPUs (AMD EPYC).", "Together these used 7.8 vCPU-minutes."]}}